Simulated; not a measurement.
{"formula": "Si", "space_group": "Fd-3m", "property": "the elastic constants, and the bulk, shear and Young's moduli", "method": {"name": "small strains, starting from the crystal as relaxed in optB88-vdW", "program": "VASP 6.6.1", "run_in": "optB88-vdW", "as_run": ["VASP strained the relaxed crystal, in optB88-vdW."], "in_general": "The cell is strained slightly along each independent direction, its atoms are relaxed, and the elastic constants are read from the stresses, in the ground state's own method and magnetic order. The moduli are Hill's means for a dense polycrystal at 0 K. They say how a perfect crystal gives at first, and nothing of when it yields or breaks. Our DFT code, VASP or ABINIT gives the forces and stresses, and our own scripts fit the constants to them. Outside our DFT code they also relax the atoms, and they correct VASP's stress for its cutoff."}, "notes": ["VASP strained the relaxed crystal, in optB88-vdW."], "structure": {"origin_choice": 2, "cell": {"a": 5.47}, "sites": [["Si", "8a", 0.125, 0.125, 0.125]], "relaxed_in": "optB88-vdW", "starting_structure": "a measured one from the Crystallography Open Database"}, "values": {"bulk_modulus_in_GPa": 88, "shear_modulus_in_GPa": 64, "Young's_modulus_in_GPa": 154}, "notes_on_the_results": {"notes": ["Elastic constants in GPa (atoms relaxed under strains of about 1%): C₁₁ = 153, C₁₂ = 56.0, C₄₄ = 76.3.", "A polycrystal, by Hill's mean: bulk modulus 88.3 GPa, shear modulus 63.6 GPa, Young's modulus 154 GPa, Poisson's ratio 0.21."]}, "run_times": {"this_calculation": ["The learned potential PET-OMat, finite-difference Hessian to precondition DFT's relaxation, 2 runs (2 atoms): 9 to 11 s each on 4 vCPUs (AMD EPYC).", "VASP, optB88-vdW relaxation in a fixed cell for the elastic constants, 2 runs (2 atoms, 11×11×11 k-mesh, 2 steps): 29 s to 2.4 min each on 16 vCPUs (AMD EPYC).", "Together these used 47 vCPU-minutes."]}}